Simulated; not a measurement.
{"formula": "RbFe(SeO4)2", "space_group": "P321", "property": "relaxed structure and formation energy", "method": {"name": "r²SCAN+U (U = 2.5 eV on Fe)", "program": "dft", "known_error": "On oxides and halides with a U in our tests, it missed measured formation enthalpies by 0.03 eV per atom and volumes by 1% on average. Its competing phases and elements may have used any of our builds. Put on one zero, their energies agreed within 0.13 meV per atom in nine of ten, but about one magnetic run in fifty ended in another state."}, "notes": ["A learned potential took the relaxation's first steps, and DFT finished it. No distortion of lower symmetry was looked for, except any that an order of spins or orbitals brings, so the crystal may be unstable against one.", "The hull is built from a list of measured and predicted phases of these elements, in the same method. Most of those were relaxed by a learned potential and then loosely by DFT, which in a few left the potential's cell as it was.", "The energies of the metals with a U, and of O₂, F₂ and Cl₂, each have a shift that is fitted to measured formation enthalpies.", "A label such as O1 counts that element's sites, in the structure's order.", "The formation energy is relative to bcc Rb, Fe's fitted energy, trigonal Se and O₂'s fitted energy.", "A real form can lie above another if it is made at high pressure or temperature. DFT can also misrank two forms, as r²SCAN puts rutile above anatase, and hcp Co above bcc.", "In our tests on oxides, the gap in r²SCAN with a U missed measured ones by 0.5 eV on average, and was about as often too wide as too narrow.", "r²SCAN+U can choose the wrong magnetic order, or give one to a crystal that really has none."], "caution": "Some of these results are doubtful; see the notes after them.", "values": {"formation_energy_eV_per_atom": -1.193, "energy_above_hull_meV_per_atom": 48, "band_gap_eV": 2.46, "gap_is_direct": false, "least_direct_gap_eV": 2.56, "density_g_per_cm3": 3.68, "volume_Å3_per_atom": 16.05, "magnetic_order": "ferromagnetic", "kind_of_order_is_decided_in_this_method": false, "net_moment_μB_per_formula_unit": 5.0, "dimensions_of_bonding": 3, "is_polar": false, "nearest_neighbours_Å": {"Se–O": 1.62, "Fe–O": 2.02, "Rb–O": 3.06}, "neighbours": {"Rb": "12 O (6 at 3.06 and 6 at 3.34 Å)", "Fe": "6 O at 2.02 Å [distorted FeO₆ trigonal prism]", "Se": "4 O (1 at 1.62 and 3 at 1.65 Å) [SeO₄ tetrahedron]", "O1": "1 Se at 1.62 Å and 3 Rb at 3.06 Å", "O2": "1 Se at 1.65 Å, 1 Fe at 2.02 Å (Se–O–Fe 142°) and 1 Rb at 3.34 Å"}, "lowest_mixture_of_other_formulas": [{"formula": "Fe2(SeO4)3", "space_group": "P2_1/c", "share_of_atoms": 0.708, "formation_energy_eV_per_atom": -1.024, "structure_is_from": "the Materials Project"}, {"formula": "Rb2SeO4", "space_group": "Pnma", "share_of_atoms": 0.292, "formation_energy_eV_per_atom": -1.632, "structure_is_from": "the Materials Project"}], "energy_above_that_mixture_meV_per_atom": 8}, "structure": {"cell": {"a": 5.11, "c": 8.518}, "sites": [["Rb", "1a", 0, 0, 0], ["Fe", "1b", 0, 0, 0.5], ["Se", "2d", "1/3", "2/3", 0.2847], ["O", "2d", "1/3", "2/3", 0.095], ["O", "6g", 0.0699, 0.7384, 0.3478]], "relaxed_in": "r²SCAN+U (U = 2.5 eV on Fe)", "before_relaxation": {"source": "a calculated one from the Materials Project", "space_group": "P321", "cell": {"a": 5.262, "c": 8.888}, "sites": [["Rb", "1a", 0, 0, 0], ["Fe", "1b", 0, 0, 0.5], ["Se", "2d", "1/3", "2/3", 0.2935], ["O", "2d", "1/3", "2/3", 0.1083], ["O", "6g", 0.0851, 0.7559, 0.3535]]}}, "notes_on_the_results": {"notes": ["Through its 6 O, Fe shares corners with 6 Se. Through its 4 O, Se shares corners with 3 Fe. That count leaves out Rb.", "The crystal lies 48 meV per atom above another structure of this formula, one from Alexandria in space group R-3. That structure has a formation energy of −1.241 eV per atom and 15.5 Å³ per atom, and is listed with 12 atoms in its primitive cell. On its own mesh of k-points, that structure's gap is 2.8 eV in r²SCAN+U (a full calculation may find another magnetic order, and a gap that differs by about 1 eV).", "The relaxed crystal is itself among the listed phases, one from the Materials Project, and the Materials Project or the COD lists a sample in its space group.", "The magnetic order is undecided, since the lowest states are too close to rank with confidence.", "Occupations of the d shells' natural orbitals, out of 1 for each spin, with U = 2.5 eV on Fe: Fe, majority 0.99 × 5 and minority 0.23 × 2, 0.09, 0.08 × 2.", "The band gap runs from the top of the valence bands at a point near k = (0, 0, 0.3) in the majority spin to the bottom of the conduction bands at a point near k = (0.17, 0.25, 0.07) in the other. The least direct gap within one spin lies at M. Here k is in the reciprocal axes of the conventional cell."]}, "run_times": {"relaxation_and_ground_state": ["r²SCAN+U single point, 9 runs: from 11 s (12 atoms, 75 k-points, light settings) to 43 s (12 atoms, 288 k-points, spin-polarised) on 4 vCPUs (AMD EPYC), summing to 3.0 min.", "r²SCAN+U single point, 4 runs (spin-polarised): from 10 s (24 atoms, 36 k-points, light settings) to 29 s (48 atoms, 36 k-points, light settings) on 16 vCPUs (AMD EPYC), summing to 68 s.", "r²SCAN+U relaxation (12 atoms, 75 k-points, spin-polarised, 9 steps): 17 s on 16 vCPUs (AMD EPYC).", "r²SCAN+U single point with band energies, 2 runs (12 atoms, 288 k-points, spin-polarised): 16 s (bands at 46 k-points) and 19 s (bands at 65 k-points) on 16 vCPUs (AMD EPYC).", "Together these used 44 vCPU-minutes."]}}